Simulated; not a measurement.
{"formula": "Ba5Y8Mn4O21", "space_group": "I4/m", "property": "Bader charges", "method": {"name": "r²SCAN+U (U = 1.7 eV on Mn), with Bader's analysis of the density", "program": "our DFT code", "known_error": "In our tests on over 100 crystals, our DFT code's and VASP's mean charges of an element differed by 0.01 e in the median, and by about 0.3 e at most, in perchlorates, where our DFT code's match a calculation with all the electrons."}, "notes": ["A Bader charge is not an oxidation state: in a salt it's usually smaller, and in an alloy it also counts how the atoms share the space.", "Our own script averages the atoms' charges, and gives any maximum of the density on a bond between two like atoms of a non-metal or metalloid to those atoms.", "The remaining notes are on the crystal's structure and ground state.", "In our tests on oxides of divalent Mn or Ni, the gap in r²SCAN with a U was mostly too narrow, by up to 1.8 eV.", "r²SCAN+U can choose the wrong magnetic order, or give one to a crystal that really has none."], "caution": "The crystal's structure or ground state is in some doubt; see the notes after the results.", "values": {"mean_charges_e": {"Ba": 1.52, "Y": 2.18, "Mn": 1.41, "O": -1.46}, "mean_basin_volumes_Å3": {"Ba": 23.5, "Y": 12.2, "Mn": 10.2, "O": 14.1}}, "structure": {"cell": {"a": 13.876, "c": 5.751}, "sites": [["Ba", "2a", 0, 0, 0], ["Ba", "8h", 0.139, 0.4657, 0], ["Y", "8h", 0.1696, 0.7519, 0], ["Y", "8h", 0.3582, 0.5889, 0], ["Mn", "8h", 0.0402, 0.2492, 0], ["O", "2b", 0, 0, 0.5], ["O", "8h", 0.038, 0.6269, 0], ["O", "16i", 0.0485, 0.8222, 0.2511], ["O", "16i", 0.1489, 0.2574, 0.2507]], "relaxed_in": "r²SCAN+U (U = 1.7 eV on Mn)", "starting_structure": "a calculated one from the Materials Project"}, "ground_state": {"method": "r²SCAN+U", "program": "our DFT code", "energy_above_hull_meV_per_atom": 0, "magnetic_order": "antiferromagnetic"}, "notes_on_the_results": {"notes": ["The remaining notes are on the crystal's structure and ground state.", "In rougher runs, whose k-points may differ, another magnetic order has nearly the lowest one's energy, and a gap in r²SCAN+U that is about 0.3 eV narrower."]}, "run_times": {"this_property": ["Our DFT code, r²SCAN+U single point with Bader charges (76 atoms, 48 k-points, spin-polarised): 3.0 min on 32 vCPUs (AMD EPYC)."]}}